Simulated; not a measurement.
{"formula": "CsNbWO6", "space_group": "Imma", "property": "band gap", "method": {"name": "HSE06, without phonons or spin–orbit coupling, but for the values that name the coupling", "program": "dft"}, "notes": ["HSE06's band edges were sought on its k-mesh, at points where the ground state's bands lie at or near their edges, and where its own levels pointed to a narrower gap. So a place that symmetry doesn't fix is usually taken from those bands, and is only rough.", "The change that spin–orbit coupling makes to the gap is from HSE06 made self-consistent with it.", "Coordinates of k are in the reciprocal axes of the conventional cell."], "values": {"band_gap_eV": 4.08, "gap_type": "indirect", "valence_top_at": "near k = (0, 0.67, 0)", "conduction_bottom_at": "Γ", "least_direct_gap_eV": 4.34, "least_direct_gap_at": "near k = (0, 0.72, 0)", "band_gap_with_spin_orbit_eV": 3.96, "least_direct_gap_with_spin_orbit_eV": 4.25}, "measured": ["Measured on CsNbWO6 (alloy, Fd-3m): band gap 3.5 eV (diffuse reflectance)."], "structure": {"cell": {"a": 7.312, "b": 7.383, "c": 10.416}, "sites": [["Cs", "4e", 0, 0.25, 0.6274], ["Nb", "4a", 0, 0, 0], ["W", "4c", 0.25, 0.25, 0.25], ["O", "4e", 0, 0.25, 0.3074], ["O", "4e", 0, 0.25, 0.9372], ["O", "16j", 0.1895, 0.0688, 0.1277]], "relaxed_in": "r²SCAN", "starting_structure": "a calculated one from the Materials Project"}, "ground_state": {"method": "r²SCAN", "program": "dft", "energy_above_hull_meV_per_atom": 0, "band_gap_eV": 3.13, "band_gap_with_spin_orbit_eV": 3.01, "magnetic_order": "none"}, "notes_on_the_results": {"on_the_method": {"known_error": "In our tests on 35 oxides of early transition metals to which it gave over 4 eV, HSE06's gap was always wider than the measured one, mostly an edge of absorption, by 1.0 eV on average."}}, "run_times": {"this_property": ["HSE06 single point with band energies, 2 runs (18 atoms): 9 s (16 k-points, bands at 2 k-points) and 15 s (3×3×3 k-mesh, bands at 7 k-points) on 16 vCPUs.", "HSE06+SOC single point with band energies (18 atoms, 16 k-points, bands at 2 k-points): 47 s on 16 vCPUs (AMD EPYC).", "Together these used 19 vCPU-minutes."]}}